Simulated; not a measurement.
{"formula": "CdSb", "space_group": "Pbca", "property": "Mössbauer parameters", "of": {"nucleus": "121Sb"}, "method": {"name": "r²SCAN+rVV10", "program": "dft", "known_error": "In our tests its isomer shifts missed 16 measured ones by 0.5 mm/s on average, and its quadrupole couplings missed 83 measured ones of various elements, three of them Sb's, by 10% in the median."}, "notes": ["The parameters are for atoms at rest. Velocities are for the γ ray of 37.13 keV. The coupling is eQVzz, for the ground level's tabulated quadrupole moment Q of −543 mb (Stone, IAEA, INDC(NDS)-0833, 2021).", "The isomer shift is against InSb, from the density at the nucleus by a straight line that is fitted to the measured shifts of 16 sites. In our tests that line put InSb itself at +0.47 mm/s, and not at zero. How well it ranks similar crystals hasn't been tested.", "Spin–orbit coupling is left out, which can move the gradients at and beside Sb. In our tests it moved some heavy elements' by next to nothing, and Bi's in Bi₂Se₃ by over half."], "caution": "The crystal's structure or ground state is in some doubt; see the notes after the results.", "structure": {"cell": {"a": 6.496, "b": 8.281, "c": 8.575}, "sites": [["Cd", "8c", 0.0454, 0.1203, 0.1331], ["Sb", "8c", 0.1395, 0.5741, 0.8965]], "relaxed_in": "r²SCAN+rVV10", "starting_structure": "a measured one from the Crystallography Open Database"}, "values": {"sites": {"Sb": {"isomer_shift_mm_per_s": -0.17, "quadrupole_coupling_mm_per_s": -8.97, "Vzz_1e21_V_per_m2": 20.5, "asymmetry": 0.28, "Vzz_axis": "towards a neighbouring Sb"}}}, "ground_state": {"method": "r²SCAN+rVV10", "program": "dft", "energy_above_hull_meV_per_atom": 0, "magnetic_order": "none"}, "notes_on_the_results": {"notes": ["By Löwdin's projections, Sb's valence shell holds 1.80 s and 4.07 p electrons, of which the p orbital along the axis of Vzz holds 1.07 electrons, and the two across it 1.50 each on average. These counts move charge from anions to cations, so they compare only between sites with like neighbours, and to about 0.03 electron. In our tests such counts followed large changes of a gradient, but not always those of about 10%. In a few test crystals an s electron was worth about −19 mm/s of shift, and a p electron +1.", "The remaining notes are on the crystal's structure and ground state.", "In r²SCAN+rVV10, a gap as narrow as this crystal's is often half the real one, or less."]}, "run_times": {"this_property": ["r²SCAN+rVV10 single point with electric field gradients (16 atoms, 96 k-points): 12 s on 16 vCPUs (AMD EPYC).", "r²SCAN+rVV10 single point (16 atoms, 96 k-points): 22 s on 16 vCPUs (AMD EPYC).", "Together these used 9.1 vCPU-minutes."]}}